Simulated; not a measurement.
{"material": "amorphous B₀.₉Mg₀.₁O₁.₄₅ on GaN", "family": "amorphous insulators on GaN and silicon carbide", "design": {"channel": "GaN", "host": "B", "guest": "Mg", "share": 0.1, "nitrogen": 0}, "what": "one cell of amorphous B₀.₉Mg₀.₁O₁.₄₅", "formula": "Mg5B48O77", "method": "Quenched from the melt with the learned potential PET-MAD, which also gave the vibrations, and relaxed with its cell in r²SCAN (our DFT code). The gap with vibrations is from one snapshot, so its difference from the gap at rest is noisy. A gap is at Γ. It passes over one filled level for every 20 anions, and up to as many empty ones that are spread over fewer than ten atoms. The optical permittivity is from r²SCAN in VASP.", "check_against_measurements": {"summary": "Barriers for holes were compared with 18 photoemission values from three groups, mostly of simple oxides on GaN. A change of insulator within one group's values was 0.63 eV off, against 1.03 eV for predicting no change, but among the metal oxides alone it was hardly better than predicting no change. Barriers for electrons failed the same check (1.6 eV off, no better than no change), and oxynitrides, the interface's own dipole and the other properties are unchecked.", "properties": {"barrier for holes": {"bar": "missed, with an error in a change of 0.63 eV, where 0.5 was allowed and predicting no change gives 1.03", "least_change_taken_as_resolved": "0.65 eV"}}, "failed": {"barrier for electrons": "an error in a change of 1.63 eV, against a bar of 0.50 and 1.60 for predicting no change"}}, "known_limit": "Against 12 measured cases on GaN and SiC, ten of this method's conduction edges were within about 0.8 eV, as often high as low. MgO's was about 3 eV too low, and that of an oxide of Al and Ti 1.5 eV too high. So a change in the barrier for electrons between insulators was no better than predicting none.", "caveats": ["By our own rule, a cell is partly crystallised if its cations' strongest Bragg peak is over half a perfect crystal's. Glassy ones have 0.15 to 0.4 of it, and some lie between.", "The hybrid's gaps of these glasses can miss those of real films by about 2 eV either way. Silica's is 9.9 eV against a measured 8.9 (Afanas'ev and Stesmans, 2000), and MgO's barriers on GaN are 2.3 eV for holes and 0.1 for electrons, against a measured 1.2 and 2.8 (Supardan and colleagues, 2019)."], "quench_ps": 14.4, "partly_crystallised": false, "density_g_cm3": 1.744, "optical_permittivity_zz": 2.042, "gap_ev": {"r2scan": 5.683, "hse06": 6.671, "dielectric_dependent_pbe0": 9.733, "dielectric_dependent_pbe0_with_vibrations": 9.599}, "cations": {"B": {"anions_around": 3.021, "median_bond_angstrom": 1.368}, "Mg": {"anions_around": 4.6, "median_bond_angstrom": 2.044}}, "largest_force_left_ev_angstrom": 0.045, "structure_from_learned_potential": {"lattice_angstrom": [[12.326, 0.0, 0.0], [0.0, 12.326, 0.0], [0.0, 0.0, 12.326]], "sites_fractional": [["O", 0.9995, 0.653, 0.6835], ["O", 0.2666, 0.4833, 0.4849], ["O", 0.7855, 0.6665, 0.0242], ["O", 0.0239, 0.8772, 0.8093], ["B", 0.1008, 0.8948, 0.5217], ["O", 0.8616, 0.1528, 0.3879], ["O", 0.3826, 0.0033, 0.663], ["O", 0.1175, 0.879, 0.9831], ["O", 0.5076, 0.765, 0.0087], ["B", 0.4418, 0.9129, 0.6885], ["Mg", 0.6177, 0.4493, 0.9088], ["B", 0.2663, 0.5844, 0.5268], ["Mg", 0.142, 0.2237, 0.187], ["B", 0.4551, 0.3589, 0.1224], ["B", 0.9749, 0.3215, 0.0072], ["B", 0.006, 0.5282, 0.457], ["O", 0.563, 0.7016, 0.4478], ["O", 0.7117, 0.9893, 0.8579], ["B", 0.9456, 0.9288, 0.218], ["B", 0.7266, 0.6487, 0.5901], ["O", 0.8103, 0.6276, 0.6582], ["O", 0.19, 0.8302, 0.5318], ["O", 0.5575, 0.524, 0.286], ["O", 0.8343, 0.3755, 0.3759], ["B", 0.4313, 0.2038, 0.4552], ["B", 0.3675, 0.2433, 0.2596], ["O", 0.3219, 0.278, 0.8698], ["Mg", 0.9637, 0.2862, 0.4332], ["O", 0.5641, 0.9465, 0.9682], ["O", 0.3875, 0.8193, 0.7129], ["O", 0.3896, 0.1555, 0.5447], ["B", 0.2175, 0.7647, 0.4439], ["O", 0.7332, 0.741, 0.5276], ["O", 0.525, 0.4484, 0.1066], ["B", 0.9143, 0.609, 0.6255], ["B", 0.9317, 0.078, 0.3413], ["O", 0.8362, 0.9207, 0.4361], ["B", 0.6087, 0.0091, 0.6612], ["O", 0.6505, 0.8673, 0.4093], ["O", 0.1516, 0.6146, 0.7957], ["B", 0.1488, 0.7716, 0.2472], ["B", 0.6192, 0.2491, 0.5187], ["O", 0.2726, 0.6709, 0.4559], ["O", 0.2051, 0.4052, 0.3185], ["O", 0.614, 0.6152, 0.9496], ["O", 0.1056, 0.3249, 0.7681], ["B", 0.4062, 0.3345, 0.9258], ["O", 0.6824, 0.4174, 0.764], ["B", 0.9192, 0.8475, 0.8297], ["O", 0.0504, 0.4892, 0.2471], ["O", 0.7192, 0.8357, 0.9769], ["O", 0.7202, 0.002, 0.6684], ["B", 0.6659, 0.9238, 0.9353], ["O", 0.4218, 0.1816, 0.7344], ["B", 0.5416, 0.7002, 0.928], ["O", 0.1977, 0.9551, 0.8321], ["O", 0.0375, 0.6145, 0.3935], ["B", 0.4798, 0.8765, 0.9994], ["O", 0.2542, 0.5987, 0.6349], ["O", 0.7559, 0.3987, 0.1893], ["B", 0.6847, 0.6222, 0.0412], ["B", 0.3305, 0.2164, 0.7795], ["O", 0.6011, 0.3243, 0.6021], ["O", 0.0083, 0.4875, 0.7714], ["O", 0.3354, 0.6579, 0.799], ["O", 0.1941, 0.8042, 0.3431], ["O", 0.9739, 0.9051, 0.1131], ["B", 0.8012, 0.3869, 0.2822], ["B", 0.7964, 0.3882, 0.0788], ["O", 0.4832, 0.3865, 0.8749], ["O", 0.0326, 0.1839, 0.5386], ["B", 0.5655, 0.6012, 0.4977], ["B", 0.0541, 0.0889, 0.5006], ["O", 0.8951, 0.7787, 0.9131], ["O", 0.0496, 0.2941, 0.2948], ["O", 0.2898, 0.2037, 0.1993], ["B", 0.5746, 0.5184, 0.1767], ["B", 0.0654, 0.5899, 0.2862], ["O", 0.3946, 0.3249, 0.0373], ["B", 0.7593, 0.1392, 0.4327], ["B", 0.1069, 0.1691, 0.985], ["B", 0.44, 0.115, 0.6397], ["O", 0.9712, 0.3642, 0.9065], ["O", 0.0627, 0.2585, 0.0418], ["O", 0.0418, 0.427, 0.435], ["O", 0.6507, 0.5921, 0.1401], ["Mg", 0.2234, 0.0203, 0.6881], ["O", 0.514, 0.7174, 0.8216], ["O", 0.1108, 0.0026, 0.5585], ["O", 0.4964, 0.5229, 0.4653], ["B", 0.0768, 0.8719, 0.0862], ["B", 0.2469, 0.6259, 0.7409], ["O", 0.7399, 0.4247, 0.9987], ["B", 0.1109, 0.9026, 0.8717], ["B", 0.7605, 0.9587, 0.7626], ["O", 0.1593, 0.0988, 0.0462], ["O", 0.5569, 0.0983, 0.6278], ["O", 0.4534, 0.3077, 0.2199], ["B", 0.6428, 0.3714, 0.6847], ["O", 0.0258, 0.0534, 0.3938], ["B", 0.1387, 0.2242, 0.7963], ["O", 0.1506, 0.8469, 0.1646], ["O", 0.9102, 0.0323, 0.2425], ["O", 0.6384, 0.5817, 0.5804], ["O", 0.6979, 0.0496, 0.412], ["O", 0.1069, 0.6724, 0.2242], ["O", 0.3655, 0.2229, 0.3709], ["O", 0.5408, 0.2305, 0.4463], ["O", 0.7248, 0.2189, 0.5], ["B", 0.4132, 0.7324, 0.7772], ["B", 0.2793, 0.4586, 0.3755], ["B", 0.0309, 0.3904, 0.818], ["O", 0.895, 0.3347, 0.0803], ["B", 0.7293, 0.944, 0.4177], ["O", 0.8449, 0.8884, 0.7582], ["O", 0.9323, 0.5441, 0.5387], ["O", 0.9536, 0.8527, 0.2988], ["O", 0.3819, 0.9126, 0.0152], ["O", 0.0902, 0.1626, 0.8743], ["O", 0.227, 0.1779, 0.74], ["O", 0.5525, 0.9151, 0.6877], ["O", 0.0065, 0.8523, 0.4845], ["B", 0.8007, 0.7615, 0.969], ["B", 0.0874, 0.4002, 0.3191], ["O", 0.3725, 0.4875, 0.3208], ["Mg", 0.2542, 0.9854, 0.9898], ["B", 0.9318, 0.8743, 0.4071], ["B", 0.4731, 0.5097, 0.356], ["B", 0.6488, 0.7698, 0.461], ["B", 0.0552, 0.5845, 0.75]]}, "structure_after_r2scan": {"lattice_angstrom": [[12.86, -0.14, 0.624], [-0.14, 12.263, -0.252], [0.624, -0.252, 11.342]], "sites_fractional": [["O", 0.978, 0.6484, 0.7378], ["O", 0.2715, 0.5354, 0.5265], ["O", 0.7673, 0.6908, 0.0057], ["O", 0.0173, 0.9018, 0.7777], ["B", 0.0949, 0.9362, 0.516], ["O", 0.8532, 0.1804, 0.3943], ["O", 0.3915, 0.9521, 0.6465], ["O", 0.1142, 0.8601, 0.9416], ["O", 0.5057, 0.7426, 0.0067], ["B", 0.449, 0.8708, 0.683], ["Mg", 0.6563, 0.4256, 0.9055], ["B", 0.248, 0.6415, 0.5439], ["Mg", 0.1413, 0.2276, 0.2074], ["B", 0.4717, 0.3472, 0.1105], ["B", 0.9839, 0.2919, 0.0309], ["B", 0.0015, 0.5636, 0.472], ["O", 0.5925, 0.6995, 0.4611], ["O", 0.6982, 0.0018, 0.8621], ["B", 0.9486, 0.9495, 0.2061], ["B", 0.7281, 0.6634, 0.6261], ["O", 0.7979, 0.6497, 0.7078], ["O", 0.1866, 0.8807, 0.5253], ["O", 0.5631, 0.5068, 0.2974], ["O", 0.8393, 0.4097, 0.3984], ["B", 0.4221, 0.1685, 0.4441], ["B", 0.3653, 0.2304, 0.2474], ["O", 0.345, 0.2888, 0.8381], ["Mg", 0.9537, 0.3215, 0.4578], ["O", 0.5479, 0.9286, 0.9693], ["O", 0.4026, 0.772, 0.7036], ["O", 0.3811, 0.1027, 0.5351], ["B", 0.2141, 0.8045, 0.4317], ["O", 0.7416, 0.7537, 0.5578], ["O", 0.5484, 0.4314, 0.0976], ["B", 0.8994, 0.6279, 0.6665], ["B", 0.9248, 0.1073, 0.3391], ["O", 0.8438, 0.943, 0.4539], ["B", 0.6016, 0.9858, 0.6518], ["O", 0.6746, 0.8688, 0.4217], ["O", 0.1306, 0.5966, 0.8236], ["B", 0.1559, 0.7915, 0.2253], ["B", 0.5859, 0.2454, 0.5267], ["O", 0.2569, 0.7077, 0.4475], ["O", 0.2163, 0.4006, 0.3876], ["O", 0.6169, 0.5952, 0.9404], ["O", 0.1192, 0.3214, 0.7614], ["B", 0.4306, 0.3207, 0.8958], ["O", 0.6877, 0.3802, 0.7396], ["B", 0.913, 0.8854, 0.8081], ["O", 0.1199, 0.5019, 0.2653], ["O", 0.6877, 0.8129, 0.8918], ["O", 0.7074, 0.9978, 0.6545], ["B", 0.6434, 0.9151, 0.9108], ["O", 0.4131, 0.1283, 0.7396], ["B", 0.5357, 0.6658, 0.9216], ["O", 0.1975, 0.9476, 0.7835], ["O", 0.0391, 0.6411, 0.394], ["B", 0.4696, 0.8471, 0.9824], ["O", 0.2107, 0.6809, 0.6531], ["O", 0.7545, 0.3897, 0.2085], ["B", 0.6808, 0.6265, 0.031], ["B", 0.3365, 0.2001, 0.7638], ["O", 0.5496, 0.2953, 0.6316], ["O", 0.0023, 0.4664, 0.7771], ["O", 0.3103, 0.6334, 0.8099], ["O", 0.1973, 0.8376, 0.3229], ["O", 0.9811, 0.923, 0.0903], ["B", 0.7984, 0.3985, 0.3052], ["B", 0.8048, 0.3585, 0.0907], ["O", 0.5263, 0.3488, 0.8403], ["O", 0.0065, 0.2142, 0.5592], ["B", 0.5841, 0.6053, 0.5239], ["B", 0.0389, 0.126, 0.5033], ["O", 0.8753, 0.8157, 0.8944], ["O", 0.0617, 0.3197, 0.3196], ["O", 0.2841, 0.2227, 0.1873], ["B", 0.5879, 0.5041, 0.1788], ["B", 0.0979, 0.6065, 0.2897], ["O", 0.4164, 0.326, 0.0156], ["B", 0.748, 0.1562, 0.431], ["B", 0.1146, 0.1451, 0.9792], ["B", 0.4384, 0.0646, 0.6296], ["O", 1.0, 0.3556, 0.9371], ["O", 0.0591, 0.2202, 0.0626], ["O", 0.04, 0.4619, 0.4663], ["O", 0.6596, 0.5835, 0.1383], ["Mg", 0.246, 0.0159, 0.6323], ["O", 0.4912, 0.6521, 0.8191], ["O", 0.1031, 0.0455, 0.5478], ["O", 0.5114, 0.5278, 0.4998], ["B", 0.076, 0.8776, 0.0573], ["B", 0.2176, 0.6374, 0.7615], ["O", 0.7634, 0.3848, 0.9977], ["B", 0.1073, 0.9037, 0.8297], ["B", 0.7545, 0.9793, 0.7537], ["O", 0.1763, 0.0754, 0.019], ["O", 0.5489, 0.0618, 0.6034], ["O", 0.4576, 0.2901, 0.2092], ["B", 0.5947, 0.3407, 0.7271], ["O", 0.0175, 0.0927, 0.3849], ["B", 0.1478, 0.2194, 0.7822], ["O", 0.1461, 0.8612, 0.1365], ["O", 0.9082, 0.0512, 0.2358], ["O", 0.6476, 0.5913, 0.6118], ["O", 0.7076, 0.0549, 0.4068], ["O", 0.1288, 0.6854, 0.2103], ["O", 0.3636, 0.1769, 0.3537], ["O", 0.5179, 0.2189, 0.4451], ["O", 0.6922, 0.2355, 0.4915], ["B", 0.4017, 0.6886, 0.7794], ["B", 0.2899, 0.4664, 0.4266], ["B", 0.0417, 0.3788, 0.8264], ["O", 0.894, 0.2993, 0.1039], ["B", 0.7431, 0.9549, 0.4279], ["O", 0.8526, 0.9417, 0.7409], ["O", 0.919, 0.5916, 0.5529], ["O", 0.9572, 0.8752, 0.2906], ["O", 0.3728, 0.8675, 0.9667], ["O", 0.0925, 0.1566, 0.8634], ["O", 0.2391, 0.1768, 0.7213], ["O", 0.5539, 0.8901, 0.6939], ["O", 0.0102, 0.882, 0.4836], ["B", 0.7778, 0.7734, 0.9264], ["B", 0.1122, 0.4182, 0.3549], ["O", 0.3889, 0.463, 0.3675], ["Mg", 0.2578, 0.9528, 0.9448], ["B", 0.9355, 0.899, 0.4104], ["B", 0.4851, 0.4991, 0.3882], ["B", 0.6706, 0.7738, 0.4798], ["B", 0.0374, 0.5714, 0.7786]]}, "run_times": ["r²SCAN and HSE06 on the channel's crystal in our DFT code (4 atoms): 11 s on 16 vCPUs (Intel Xeon).", "melt, quench and vibrations of the glass with PET-MAD, 6 runs (130 atoms): 1,581 to 2,892 s each on 4 vCPUs (AMD EPYC, Intel Xeon).", "r²SCAN relaxation of the glass in our DFT code, 6 runs (130 atoms): 589 to 1,254 s each on 16 vCPUs (Intel Xeon).", "levels of the glass in our DFT code, once with HSE06 and twice with dielectric-dependent PBE0, 6 runs (130 atoms): 321 to 657 s each on 16 vCPUs (Intel Xeon).", "melt and quench of the insulator on the channel with PET-MAD, 10 runs (319 atoms): 983 to 3,381 s each on 16 vCPUs (AMD EPYC, Intel Xeon).", "r²SCAN relaxation of the stack in our DFT code, 10 runs (409 atoms): 457 to 1,528 s each on 16 vCPUs (Intel Xeon)."]}